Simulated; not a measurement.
{"step": "Ru(PhEt)(chd)* → Ru(PhEt)* + chd*", "covered_by": "H*, 20 in the cell, or 11.8 a nm²", "abbreviations": {"PhEt": "ethylbenzene, C8H10", "chd": "1,3-cyclohexadiene, C6H8"}, "face": "Ru(10-15)", "about": "Part of a network of reactions for the thermal atomic layer deposition of Ru on itself. The slab was cut from the crystal at rev-vdW-DF2's lattice (a = 2.711, c = 4.276 Å), and is 7.2 Å thick, with its lowest 50% of atoms held. It has narrow (0001) terraces, between steps of both close-packed sorts. In rev-vdW-DF2's tests of this slab with Cl, CO and an adatom, a finer k-mesh than the energies' moved an energy of adsorption by up to 0.01 eV (0.6%), a wider cell (where the site was the same) by 0.01 eV (0.6%), and more held layers by 0.13 eV (7.0%), where the percentages are of those energies' mean size.", "method": "Plane-wave PAW DFT in our DFT code. rev-vdW-DF2 made the structures and vibrations, from starts that learned potentials proposed, and r²SCAN+rVV10, optB88-vdW and RPBE are single points on those structures. optB88-vdW is close kin to rev-vdW-DF2, so their agreement shows little. RPBE has no dispersion, so it binds large fragments too weakly, to the slab and to each other. A star marks what is adsorbed. Energies are electronic, with no zero-point energy unless they say so. PET-MAD ran with D3 dispersion. The slab is Ru100, with its lowest 50 atoms held, in a cell of 1.69 nm² by 25 Å, with a dipole correction. Its k-mesh is 2×2 shifted for structures and 2×2 shifted for energies, which are extrapolated from a Gaussian smearing of 0.2 eV. Each energy had a search for lower electronic states. rev-vdW-DF2's also tested for a magnet, and the other methods have spin only where it found one. In a bond or a structure the slab's atoms are marked (s) and the layer's (l), and z is from the slab's highest atom under the layer alone. Atoms count as bonded within 1.22 times the sum of their covalent radii plus 0.1 Å, and hollows of different stacking aren't told apart. Wavenumbers are with the slab held still, so by the reduced mass the stretch of a bond to one of its atoms is too low, by up to about half where that atom is much the lighter. The layer is held still too, so the stretch of a heavy atom's bond to one of its light atoms can be several times too low. The layer's copies are spectators, and whatever the equation names is added to them. Every structure has that same count, which stay whole on the slab but are arranged anew, and its energy is taken against the layer alone, as its own search arranged it, which needn't be the lowest way. What is added can squeeze the spectators into the rest of a small cell, which can cost more than on a wide face at this coverage. Only a metal atom that is added, bare or in a complex, may bond to spectators, and not if one of its ligands is their like. Any other bond to one counts as another species, and so as another step. Whether such a layer would form, or last at a process's temperature, isn't tested here. Each reactant and product is at its lowest found, in a cell of its own with the whole layer. But Ru(PhEt)(chd)* was sought by landing the free molecule, so a lower form may lie behind a barrier. A path may pass through such a form, and the values still count from the given one.", "the_layer_alone_in_rev-vdW-DF2": {"copies_by_their_bonds": {"H to 3 Ru": 10, "H to 2 Ru": 10}}, "search": "The learned potential PET-MAD began 64 scans, tried tops in 144 further arrangements of the spectators, and refined the lowest. DFT tried 1 of its lowest paths, and a lower one may exist. Moves between sites, of the spectators too, are taken to be faster than the step.", "known_errors": ["Against 15 barriers of small molecules on Ru, Rh, Ir and NiAl, derived from measurements (three are those of functionals that match molecular beams, one of them RPBE), the mean absolute error was 0.41 eV (46% of the mean size) in rev-vdW-DF2, 0.50 (55%) in r²SCAN+rVV10, 0.35 (39%) in optB88-vdW and 0.16 (18%) in RPBE. On average rev-vdW-DF2 put the 7 from the gas 0.56 eV (77%) too low, the 5 splittings on the surface 0.29 eV (31%) too low and the 3 recombinations 0.28 eV (22%) too high. In rev-vdW-DF2, 29 differences between them of over 0.2 eV (0.87 on average) were 58% off, and 86% had the right sign. So rev-vdW-DF2 missed our pass mark (0.2 eV and 25%, with differences under 50% off and 85% right in sign). RPBE met it. Trends between faces are barely tested. No measured case had a halogen, a precursor or a large ligand, or was on Mo or a silicide.", "In all 26 whole reactions that were checked against tabulated enthalpies (of metal halides, carbonyls and RuO₄), all four methods put the way from the gaseous precursor to the film too far uphill, by a mean 1.6 to 1.9 eV a molecule (47% to 57% of the mean size). Their spread doesn't show this error, and how it's shared among the steps is unknown.", "That check is of clean faces. Among spectators only two values were checked, water's binding among O on Ru and CO's barrier to burning among O on Rh (with 0.44 of a layer, against the measured 0.5), and the mean absolute error was 0.18 eV (20% of the mean size) in rev-vdW-DF2, 0.33 (37%) in r²SCAN+rVV10, 0.18 (21%) in optB88-vdW and 0.27 (30%) in RPBE. These are too few for a pass.", "A lower arrangement may exist. A fragment that is no step's reactant has seldom had such a start.", "Of 161 random states and tops on covered faces, a search twice as long from another seed found one lower by over 0.1 eV for 29 (18%), by 1.12 eV at most, and only a higher one for 25. It found one for 1 of the 2 that had none.", "In 14 random cases with no spin in the narrower cells, VASP's r²SCAN+rVV10 gave the saddles' heights over their two ends within 0.008 eV of this program's on average (1.0% of their mean size), and 0.04 eV at worst."], "outcome": "On the lowest proposed path DFT found no saddle, and its start relaxed straight to the products. The top is no stationary point: DFT relaxed it with its reacting coordinates held where PET-MAD's path was highest, and with springs on any other bond within the adsorbate that was about to part.", "top_above_the_reactants_eV": {"covered": {"rev-vdW-DF2": 0.79, "r²SCAN+rVV10": 0.9, "optB88-vdW": 0.65, "RPBE": 0.64, "range": "0.26 eV, 35% of their mean size (0.25 eV without RPBE)"}, "clean": {"rev-vdW-DF2": 0.53, "r²SCAN+rVV10": 0.51, "optB88-vdW": 0.54, "RPBE": 0.65}}, "top_above_the_free_molecule_eV": {"covered": {"rev-vdW-DF2": -3.03, "r²SCAN+rVV10": -3.58, "optB88-vdW": -2.85, "RPBE": 0.31, "range": "3.89 eV, 159% of their mean size (0.73 eV without RPBE)", "signs": "differ, but only by RPBE's"}, "clean": {"rev-vdW-DF2": -5.01, "r²SCAN+rVV10": -5.7, "optB88-vdW": -4.84, "RPBE": -1.77}}, "rates": {"about": "By transition-state theory, at kT/h over the highest in free energy of the top and the two sides, with no tunnelling, diffusion or count of equivalent paths. Where two fragments meet, a constant is per site, and is to be multiplied by both coverages. The adsorbate's atoms vibrate harmonically on a rigid slab, with imaginary modes and those under 50 cm⁻¹ raised to that, which understates the entropy of what is loosely bound. They leave out the layer's own vibrations and the entropy of its arrangements. The products apart have no energy here, so no rise to them is counted.", "°C": [200, 300, 400], "forward": {"rev-vdW-DF2_zero_point_change_to_the_top_eV": 0.01, "rev-vdW-DF2_prefactor_over_the_top_at_300_°C_per_s": "2.2e+13", "log10_rate_constant_per_s": {"rev-vdW-DF2": [4.7, 6.3, 7.4], "r²SCAN+rVV10": [3.6, 5.3, 6.6], "optB88-vdW": [6.2, 7.5, 8.4], "RPBE": [6.4, 7.6, 8.5], "range": [2.8, 2.3, 1.9], "range_without_RPBE": [2.6, 2.2, 1.8]}}, "from_the_gas": {"about": "Of an ideal gas that is trapped at every collision, and then either leaves or takes this step, on 15 sites a nm². It assumes a free way to where the path begins, which may be a ready hole in the layer, so the real chance may be orders of magnitude lower.", "collisions_per_site_and_s_at_10_Pa": [4800.0, 4300.0, 4000.0], "log10_chance_per_collision_if_the_way_in_is_free": {"rev-vdW-DF2": [0.0, 0.0, 0.0], "r²SCAN+rVV10": [0.0, 0.0, 0.0], "optB88-vdW": [0.0, 0.0, 0.0], "RPBE": [-9.3, -8.7, -8.3], "range": [9.3, 8.7, 8.3], "range_without_RPBE": [0.0, 0.0, 0.0]}}}, "in_rev-vdW-DF2": {"apart": {"Ru(PhEt)(chd)*": "Ru to 5 Ru; C to 1 Ru (×8); C to 2 Ru"}, "along_the_path": {"top": {"eV_against_the_top_on_the_structures_mesh": 0.0, "parting_Ru1–C24_Å": 3.48, "bonded": "Ru to 5 Ru; C to 1 Ru (×6); C to 2 Ru"}, "after": {"eV_against_the_top_on_the_structures_mesh": -0.08, "parting_Ru1–C24_Å": 2.92, "bonded": "Ru to 5 Ru; C to 1 Ru (×6); C to 2 Ru"}}, "at_the_top": {"bonds_to_the_slab_Å": {"Ru1–Ru(s)": [2.37, 2.63, 2.65, 2.7, 2.86], "C10–Ru(s)": [2.27], "C12–Ru(s)": [2.45, 2.47], "C14–Ru(s)": [2.27], "C20–Ru(s)": [2.17], "C22–Ru(s)": [2.43], "C24–Ru(s)": [2.18], "C32–Ru(s)": [2.2]}, "own_bonds_Å": {"C2–C6": 1.53, "C6–C9": 1.5, "C9–C10": 1.43, "C10–C12": 1.45, "C12–C14": 1.43, "Ru1–C16": 2.21, "C14–C16": 1.45, "Ru1–C18": 2.25, "C9–C18": 1.42, "C16–C18": 1.44, "C20–C22": 1.43, "C22–C24": 1.45, "C24–C26": 1.52, "C26–C29": 1.54, "C20–C32": 1.43, "C29–C32": 1.52}, "bader_charge_e": -0.37, "bader_charges_e": {"Ru1": 0.16, "C2": 0.03, "C6": 0.04, "C9": 0.0, "C10": -0.12, "C12": -0.11, "C14": -0.08, "C16": -0.11, "C18": -0.13, "C20": -0.11, "C22": -0.12, "C24": -0.14, "C26": 0.06, "C29": 0.04, "C32": -0.15}, "work_function_eV": {"the_layer_alone": 5.53, "with_it": 4.11}, "wavenumbers_cm-1": "32 64 81 82 85 89 106 117 129 156 163 171 181 199 243 259 278 309 314 329 392 397 413 481 496 498 526 558 565 628 700 718 719 750 768 782 786 802 810 841 863 870 879 891 922 927 965 971 980 985 991 1045 1050 1056 1084 1105 1113 1140 1155 1159 1194 1228 1259 1264 1285 1308 1311 1320 1334 1361 1367 1381 1385 1390 1396 1415 1427 1428 1440 1451 1453 2835 2878 2887 2916 2937 2937 2952 2952 3002 3006 3024 3036 3048 3049 3067 3068 3077 3092", "to_the_nearest_spectators_Å": ["H8–H(l) 2.25", "H8–H(l) 2.28", "H30–H(l) 2.30"], "structure_Å": "Ru1 0.00 0.00 0.73; C2 1.10 -4.82 3.33; H3 2.09 -5.25 3.51; H4 0.58 -4.73 4.29; H5 0.55 -5.54 2.70; C6 1.24 -3.46 2.64; H7 1.91 -2.81 3.23; H8 1.77 -3.60 1.67; C9 -0.04 -2.71 2.37; C10 -1.24 -3.40 2.05; H11 -1.30 -4.46 2.30; C12 -2.49 -2.66 1.96; H13 -3.42 -3.21 2.17; C14 -2.51 -1.25 2.17; H15 -3.40 -0.82 2.62; C16 -1.26 -0.55 2.45; H17 -1.37 0.36 3.05; C18 -0.04 -1.31 2.56; H19 0.81 -0.88 3.10; C20 0.58 5.55 2.09; H21 1.05 6.53 2.20; C22 1.40 4.39 1.94; H23 2.49 4.54 1.92; C24 0.88 3.05 2.15; H25 1.62 2.35 2.58; C26 -0.46 3.06 2.89; H27 -0.23 3.28 3.95; H28 -0.92 2.07 2.86; C29 -1.48 4.09 2.39; H30 -2.03 3.67 1.53; H31 -2.25 4.25 3.17; C32 -0.84 5.42 2.03; H33 -1.43 6.32 2.24; Ru(s) 0.66 0.74 -1.70; Ru(s) -1.93 0.91 -0.92; Ru(s) -0.60 -1.57 -0.94; Ru(s) 1.20 2.51 0.07; Ru(s) 2.54 0.24 0.01; Ru(s) -1.77 -3.71 -0.14; Ru(s) -3.06 -1.31 -0.03; Ru(s) 0.04 5.04 0.04; H(l) 3.43 -3.94 0.19; H(l) 1.00 -5.29 0.36; H(l) -2.87 1.83 0.43"}}, "doubts": ["The barrier to getting through the layer from the gas has no estimate here, and may be what limits this step.", "Some of these results are doubtful; see the notes after them."], "notes_on_the_results": {"doubts": ["Ru(PhEt)(chd)* has a ring that lies on the surface, and holds its Ru by only one carbon, so it's well on the way to splitting.", "Ru(PhEt)(chd)* on the clean face is 0.23 eV higher in rev-vdW-DF2 in the lowest pose found with no bond past the usual limit.", "Ru(PhEt)(chd)* on the clean face has a ring that lies on the slab, and holds its Ru by only one carbon, so it's well on the way to splitting.", "In rev-vdW-DF2 1 of 3 starts of Ru(PhEt)(chd)* on the clean face didn't stay as they were. The lowest of those became Ru(PhEt)* + chd*, 0.43 eV above the given state, which may be short-lived."]}, "run_times": ["a search for a fragment's layers with the learned potential PET-MAD (140 atoms): 1,670 s on 16 vCPUs (AMD EPYC).", "anneals by molecular dynamics, and relaxations with a learned potential, and not DFT (120 atoms): 63 s on one shared H100.", "relaxations with a learned potential, and not DFT (120 atoms): 1 s on one shared H100.", "rev-vdW-DF2 relaxation of a slab in our DFT code, 4 runs (120 atoms): 158 to 213 s each on 16 vCPUs (AMD EPYC).", "rev-vdW-DF2 single point on a slab in our DFT code, with a search for lower electronic states, 4 runs (120 to 153 atoms): 68 to 840 s each on 16 vCPUs (AMD EPYC).", "a search for a fragment's poses with the learned potential PET-MAD (133 atoms): 1,886 s on 16 vCPUs (AMD EPYC).", "a search for a step's saddles with the learned potential PET-MAD, 2 runs (133 to 153 atoms): 2,789 to 9,195 s each on 16 vCPUs (AMD EPYC, Intel Xeon).", "a search for a fragment's poses among spectators with the learned potential PET-MAD (153 atoms): 1,744 s on 16 vCPUs (AMD EPYC).", "rev-vdW-DF2 search for a saddle and its ends in our DFT code, with the learned potential PET-MAD choosing the steps (153 atoms): 2,142 s on 16 vCPUs (Intel Xeon).", "r²SCAN+rVV10 single point on a slab in our DFT code, with a search for lower electronic states, 2 runs (120 to 153 atoms): 368 to 395 s each on 16 vCPUs (AMD EPYC).", "optB88-vdW single point on a slab in our DFT code, with a search for lower electronic states, 2 runs (120 to 153 atoms): 85 to 128 s each on 16 vCPUs (AMD EPYC, Intel Xeon).", "RPBE single point on a slab in our DFT code, with a search for lower electronic states, 2 runs (120 to 153 atoms): 59 to 63 s each on 16 vCPUs (AMD EPYC).", "rev-vdW-DF2 force constants of an adsorbate by finite differences in our DFT code, 6 runs (153 atoms): 1,255 to 2,462 s each on 16 vCPUs (AMD EPYC, Intel Xeon)."]}